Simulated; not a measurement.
{"formula": "Ba2ScO3F", "space_group": "I4mm", "property": "Pockels effect", "method": {"name": "r²SCAN perturbation theory for χ⁽²⁾, the Raman tensors, the Born charges and the vibrations at Γ, in a clamped cell at 0 K and at low optical frequency", "program": "The DFT code, with our own scripts for combining those by Veithen, Gonze and Ghosez's formula", "known_error": "In our tests on ten bulk crystals with gaps over 1.5 eV in r²SCAN, a main entry was typically 16% from the measured one and 0.6 to 1.3 times it, but three or four times off against films of AlN and GaN, and other entries were rougher."}, "notes": ["r is in Voigt's notation, with x, y and z along a, b and c. Symmetry gives the entries that aren't listed, and all change sign in the inverted crystal.", "Each largest value is over all polarisations of the light and directions of the field. The field's sense, which isn't given, is the one that makes r positive, and its parts' signs follow that.", "A field E changes the refractive index n by −n³rE/2.", "The remaining notes are on the crystal's structure and ground state.", "The gap in r²SCAN is typically 20 to 30% too narrow, by our tests."], "structure": {"cell": {"a": 4.148, "c": 13.523}, "sites": [["Ba", "2a", 0, 0, 0], ["Ba", "2a", 0, 0, 0.275], ["Sc", "2a", 0, 0, 0.6258], ["O", "2a", 0, 0, 0.4764], ["O", "4b", 0, 0.5, 0.1447], ["F", "2a", 0, 0, 0.8036]], "relaxed_in": "r²SCAN", "starting_structure": "a calculated one from the Materials Project"}, "values": {"largest_r_pm_per_V": 3.48, "largest_n3r_pm_per_V": 23.5, "largest_n3r_over_the_permittivity_along_the_field_pm_per_V": 1.9, "of_the_largest_r": {"light_polarised": "along c", "field": "along c", "electrons_part_pm_per_V": 0.52, "ions_part_pm_per_V": 2.96, "clamped_permittivity_along_the_field": 12.4, "vibrations_that_give_most": [{"frequency_cm-1": 175, "part_pm_per_V": 1.38, "kinetic_energy": "34% on O, 32% on Sc and 29% on Ba"}, {"frequency_cm-1": 500, "part_pm_per_V": 0.47, "kinetic_energy": "84% on O and 13% on Sc"}, {"frequency_cm-1": 421, "part_pm_per_V": 0.45, "kinetic_energy": "68% on O and 24% on Sc"}]}, "r_pm_per_V": {"r33": -3.48, "r51": -1.88, "r13": -1.18}, "electrons_parts_pm_per_V": {"r33": -0.52, "r51": -0.23, "r13": -0.22}, "ions_parts_pm_per_V": {"r33": -2.96, "r51": -1.65, "r13": -0.96}, "refractive_indices_for_light_polarised": {"across c": 1.931, "along c": 1.889}}, "ground_state": {"method": "r²SCAN", "program": "dft", "energy_above_hull_meV_per_atom": 0, "magnetic_order": "none"}, "notes_on_the_results": {"notes": ["The electrons' response keeps r²SCAN's own gap, which is about 4.0 eV on its k-mesh, though a mesh can miss the band edges. The cell is clamped, as above its acoustic resonances, so the part that a piezoelectric strain adds is left out.", "The product n³r is largest for about the same light and field as r.", "The ratio of n³r to the clamped permittivity along the field is largest for about the same light and field as r."]}, "run_times": {"this_property": ["r²SCAN DFPT Raman tensors and χ⁽²⁾ with their ground state (7 atoms, 4×4×4 k-mesh, 6×6×6 k-mesh for the density and further k-points of its own for the field's response): 25 s on 16 vCPUs (Intel Xeon).", "r²SCAN DFPT Γ-point phonons, permittivity and Born charges with their ground state (7 atoms, 72 k-points, further k-points of its own for the field's response): 31 s on 4 vCPUs (AMD EPYC).", "Together these used 8.7 vCPU-minutes."]}}